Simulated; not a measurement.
{"formula": "Ni8Ge2As", "space_group": "C2/m", "property": "optical response and colour of a metal", "method": {"name": "r²SCAN", "program": "dft", "known_error": "In our tests on 21 metals, its reflectance near 633 nm missed the measured one by 4 percentage points in the median, but by 19 to 28 in copper, TiN and AuAl₂, and in an earlier test by 38 in VN."}, "notes": ["The spectrum is that of independent particles, without local fields or spin–orbit coupling. The free electrons' damping isn't calculated, but taken as 0.1 eV. The transitions between bands are smeared by 0.1 eV, and their lifetimes, which would smooth peaks and dips, are left out.", "A reflectance is a flat surface's at normal incidence, and the colour is that of its mirror reflection in daylight. They and ε are means over polarisations. The film is free-standing and has that mean ε, and the sunlight is AM1.5G. The sphere is far smaller than the wavelength, and a value for a range is a mean over photon energy.", "The lowest plasmon is taken as the first energy at which ε₁ rises through zero with an ε₂ under 2, or under 5 if that zero is sharp. The strongest peak of energy loss can lie far higher. Over 8 eV ε₁ often grazes zero, so the plasmon can be many eV wide, and another zero could have counted. Its energy hasn't been tested against measurement."], "structure": {"cell": {"a": 12.89, "b": 3.814, "c": 5.563, "beta": 111.56}, "sites": [["Ni", "4i", 0.0962, 0, 0.4449], ["Ni", "4i", 0.1667, 0, 0.9311], ["Ni", "4i", 0.3163, 0, 0.7462], ["Ni", "4i", 0.4763, 0, 0.2313], ["Ge", "4i", 0.3142, 0, 0.3257], ["As", "2a", 0, 0, 0]], "relaxed_in": "r²SCAN", "starting_structure": "a calculated one from the Alexandria database"}, "values": {"unscreened_plasma_energy_of_free_electrons_eV": 3.75, "least_unscreened_plasma_energy_over_polarisations_eV": 3.0, "polarisation_of_plasmon_and_onset": "in the direction in which the crystal conducts best", "lowest_plasmon_eV": 18.82, "interband_onset_eV": null, "reflectance_percent": {"450 nm": 45, "550 nm": 53, "633 nm": 57, "650 nm": 58}, "permittivity_at_633_nm": {"ε1": -4.6, "ε2": 17}, "interband_ε2": {"0.5 eV": 80, "0.75 eV": 45, "1 eV": 37, "1.25 eV": 29, "1.5 eV": 23, "2 eV": 16, "3 eV": 9.2, "5 eV": 8.6}, "plasmonic_quality_−ε1/ε2_at_633_nm": 0.27, "colour_CIELAB": {"L*": 78, "a*": 0, "b*": 9, "C*": 9}, "sunlight_absorbed_by_an_opaque_piece_percent": 41, "daylight_through_a_10_nm_film_percent": 31, "width_of_hyperbolic_range_eV": 0.0, "absorption_of_a_small_sphere_in_water_um2_per_um3": {"400 to 700 nm": 21, "700 to 1350 nm": 5.4}, "mean_interband_ε2_from_800_to_2500_nm": 39}, "ground_state": {"method": "r²SCAN", "program": "dft", "energy_above_hull_meV_per_atom": 73, "magnetic_order": "none"}, "notes_on_the_results": {"notes": ["The free electrons' plasma energy is 3.75 eV (4.2 along b, 3.9 along c and 3.0 perpendicular to the bc plane). The plasmon is given for light polarised in the direction in which the crystal conducts best. That polarisation's ε₁ first rises through zero at 2.96 eV, but with an ε₂ of 8.8 that is too damped to count as a plasmon. The lowest zero that is sharp, or has little loss, is the plasmon at 18.82 eV.", "For light polarised in the direction in which the crystal conducts best, the ε₂ of the transitions between bands is already over 1 at 0.3 eV, the lowest energy that is looked at, so no onset is given. A clear window, in which it stays under 1 just above the plasmon, is looked for only where the plasmon lies under 5 eV.", "At 633 nm, depending on the polarisation, the reflectance runs from 54 to 59%, a contrast of 5 points.", "The absorption of a small sphere of it in water has no strong, clear peak between 0.5 and 5 eV, but rises to 51 μm² per μm³ by 5 eV. The sphere's plasmon needs ε₁ near −3.5 and a small ε₂.", "From 6.53 eV to 8 eV, the highest that is looked at, ε₁ is negative for one polarisation and positive for another, and that is the widest of several such stretches. But to count as hyperbolic it has to be larger in size than ε₂ in both, and no such range is 0.05 eV wide. Within that stretch it comes nearest at 7.54 eV, where ε is −0.51 + 6.0i along a and 0.52 + 6.1i perpendicular to the ab plane."]}, "run_times": {"this_property": ["r²SCAN single point with independent-particle optics (11 atoms, 480 k-points, 240-point k-mesh for the optics, 177 bands, k·p interpolation between the k-points): 54 s on 16 vCPUs (AMD EPYC)."]}}